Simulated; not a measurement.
{"formula": "Ba2MgB6O12", "space_group": "R-3", "property": "relaxed structure and formation energy", "method": {"name": "r²SCAN", "program": "dft", "known_error": "On oxides and halides in our tests, it missed measured formation enthalpies by 0.07 eV per atom and volumes by 1% on average. Its competing phases and elements may have used any of our builds. Put on one zero, their energies agreed within 0.13 meV per atom in nine of ten, but about one magnetic run in fifty ended in another state."}, "notes": ["A learned potential took the relaxation's first steps, and DFT finished it. No distortion of lower symmetry was looked for, except any that an order of spins or orbitals brings, so the crystal may be unstable against one.", "The hull is built from a list of measured and predicted phases of these elements, in the same method. Most of those were relaxed by a learned potential and then loosely by DFT, which in a few left the potential's cell as it was.", "A label such as O1 counts that element's sites, in the structure's order.", "The formation energy is relative to bcc Ba, hcp Mg, α-rhombohedral B and O₂ molecules.", "Our list of phases has no other structure of this formula, so none was compared.", "The gap in r²SCAN is typically 20 to 30% too narrow, by our tests."], "values": {"formation_energy_eV_per_atom": -2.865, "energy_above_hull_meV_per_atom": 0, "cohesive_energy_eV_per_atom": 6.53, "band_gap_eV": 6.1, "gap_is_direct": false, "least_direct_gap_eV": 6.45, "density_g_per_cm3": 3.84, "volume_Å3_per_atom": 11.44, "magnetic_order": "none", "dimensions_of_bonding": 3, "is_polar": false, "nearest_neighbours_Å": {"B–O": 1.32, "Mg–O": 2.12, "Ba–O": 2.75}, "neighbours": {"Ba": "9 O (3 at 2.75, 3 at 2.88 and 3 at 2.89 Å) [3 more O at 3.59 Å]", "Mg": "6 O at 2.12 Å [MgO₆ octahedron, angles 85 to 95°]", "B": "3 O (1 at 1.32, 1 at 1.40 and 1 at 1.41 Å)", "O1": "1 B at 1.32 Å, 1 Mg at 2.12 Å and 2 Ba at 2.75 and 2.88 Å", "O2": "2 B at 1.40 and 1.41 Å (124° apart) and 1 Ba at 2.89 Å"}, "shortest_distances_of_other_pairs_Å": {"Ba–Mg": 3.51}, "lowest_mixture_of_other_formulas": [{"formula": "BaB2O4", "space_group": "P2_1/c", "share_of_atoms": 0.5, "formation_energy_eV_per_atom": -2.903, "structure_is_from": "our own calculations"}, {"formula": "BaB4O7", "space_group": "Pnma", "share_of_atoms": 0.286, "formation_energy_eV_per_atom": -2.807, "structure_is_from": "the Materials Project"}, {"formula": "Mg2B2O5", "space_group": "P2_1/c", "share_of_atoms": 0.214, "formation_energy_eV_per_atom": -2.85, "structure_is_from": "the Materials Project"}], "energy_above_that_mixture_meV_per_atom": -1}, "measured": ["Measured at 293 K: a = 7.094 Å and c = 16.721 Å (Li and Ma, CrystEngComm, 2012; COD 7208231). The relaxed volume is 1.1% smaller. In the measured cell, the relaxed fractional coordinates put every atom within 0.02 Å of its measured place.", "The measured optical gap is 6.97 eV, the short-wavelength limit of transparency, 178 nm, at an unstated temperature, by optical transmission, on a single crystal, taken here to be of the form with space group R-3 (Li and Ma, CrystEngComm, 2012).", "The measured melting point is 1273 K (Li and Ma, CrystEngComm, 2012).", "Measured: volume 11.57 Å³/atom (293 K, diffraction)."], "structure": {"cell": {"a": 7.079, "c": 16.611}, "sites": [["Ba", "6c", 0, 0, 0.2114], ["Mg", "3a", 0, 0, 0], ["B", "18f", 0.0563, 0.2245, 0.5885], ["O", "18f", 0.005, 0.7674, 0.0794], ["O", "18f", 0.0534, 0.2153, 0.4113]], "relaxed_in": "r²SCAN", "before_relaxation": {"source": "a measured one from the Crystallography Open Database", "space_group": "R-3", "cell": {"a": 7.094, "c": 16.721}, "sites": [["Ba", "6c", 0, 0, 0.2118], ["Mg", "3a", 0, 0, 0], ["B", "18f", 0.0547, 0.2238, 0.5884], ["O", "18f", 0.0039, 0.7664, 0.0799], ["O", "18f", 0.0519, 0.215, 0.4114]]}}, "notes_on_the_results": {"notes": ["Through its 9 O, Ba shares a face with 1 Mg, edges with 3 Ba and 3 B, and corners with 3 Mg and 6 B. Through its 6 O, Mg shares faces with 2 Ba, and corners with 6 Ba and 6 B. Through its 3 O, B shares an edge with 1 Ba, and corners with 2 Ba, 1 Mg and 2 B (B–O–B 124°).", "The BaB₂O₄ in the mixture lies 8 meV per atom below a measured form, which is in space group R3c (COD 2015570).", "The relaxed crystal is itself among the listed phases, one from the Materials Project, and the Materials Project or the COD lists a sample in its space group.", "No moments survive from a start with parallel spins.", "The band gap is indirect, from a point near k = (0.67, −0.37, 0.55) to Γ. The least direct gap lies at Γ. Here k is in the reciprocal axes of the conventional cell."]}, "run_times": {"relaxation_and_ground_state": ["r²SCAN single point (21 atoms, 50 k-points, spin-polarised): 13 s on 4 vCPUs (AMD EPYC).", "r²SCAN single point (21 atoms, 162 k-points): 6 s on 16 vCPUs (AMD EPYC).", "r²SCAN relaxation (21 atoms, 50 k-points, 5 steps): 6 s on 16 vCPUs (AMD EPYC).", "r²SCAN single point with band energies (21 atoms, 50 k-points, bands at 41 k-points): 10 s on 16 vCPUs (AMD EPYC).", "r²SCAN single point with band energies (21 atoms, 50 k-points, bands at 26 k-points): 11 s on 4 vCPUs (AMD EPYC).", "Together these used 7.5 vCPU-minutes."]}}